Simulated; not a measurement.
{"formula": "NpHCl5", "space_group": "C2/c", "property": "effective masses", "method": {"name": "r²SCAN+rVV10 without spin–orbit coupling or phonons, as the bare bands' conductivity masses, averaged over each edge's carriers at 300 K", "program": "The DFT code and BoltzTraP2 26.3.1"}, "notes": ["A carrier's mass is the harmonic mean over directions.", "The distance to the next band is the least at one k-point, among the states within 0.1 eV of the edge.", "A density-of-states mass is that of one band with both spins which would hold as many carriers.", "The moments are held in their order, which a real crystal may have lost at 300 K. Another order, even of nearly the same energy, can halve or double a heavy mass.", "Values are capped at 50 mₑ. A heavier mass is only rough, and the interpolation's noise can make it far too light.", "In reality an actinide's 5f bands are much changed by spin–orbit coupling and by correlation, which are left out, so the figures for any edge that is made of them are only a rough guide.", "Coordinates of k are in the reciprocal axes of the conventional cell.", "The remaining notes are on the crystal's structure and ground state.", "A partly filled 5f shell has several states in r²SCAN, and a calculation can end in one that is up to 0.1 eV per atom above the lowest, with another gap and another ranking of the magnetic orders.", "The ground state's moments on neptunium are the spins alone, without the orbital moments that spin–orbit coupling brings. The real moments on neptunium, and their order, may be quite different, or they may vanish.", "r²SCAN puts the filled 5f levels of neptunium too high and the empty ones too low, so the real gap may be much wider than r²SCAN's, as it was by 1.5 to 2 eV in our tests of three dioxides.", "r²SCAN+rVV10 can choose the wrong magnetic order, or give one to a crystal that really has none."], "caution": "Some of these results are doubtful; see the notes after them.", "structure": {"cell": {"a": 6.809, "b": 12.428, "c": 9.005, "beta": 107.03}, "sites": [["Np", "4c", 0.25, 0.25, 0], ["H", "4e", 0, 0.147, 0.25], ["Cl", "4e", 0, 0.6501, 0.25], ["Cl", "8f", 0.0559, 0.1427, 0.4303], ["Cl", "8f", 0.2065, 0.4024, 0.1672]], "relaxed_in": "r²SCAN+rVV10", "starting_structure": "a calculated one from the Alexandria database"}, "values": {"electron_mass_mₑ": 11, "electron_masses_by_direction_mₑ": {"along [101]": 3.7, "at 17° from [10−1]": "over 50", "along b": "over 50"}, "electron_mass_within_layers_mₑ": 7.3, "electron_density_of_states_mass_mₑ": 11, "effective_density_of_conduction_states_at_300_K_per_cm3": 9.4e+20, "conduction_bottom_at": "Γ", "distance_to_the_next_conduction_band_of_its_spin_eV": 0.0, "distance_to_the_conduction_bottom_of_the_other_spin_eV": 0.64, "hole_mass_mₑ": 4.7, "hole_masses_by_direction_mₑ": {"at 13° from the normal to the ab plane": 2.5, "at 13° from a": 4.1, "along b": "over 50"}, "hole_mass_within_layers_mₑ": 3.1, "hole_density_of_states_mass_mₑ": 3.8, "effective_density_of_valence_states_at_300_K_per_cm3": 1.9e+20, "valence_top_at": "zone-boundary point k = (0, 1, 0)", "distance_to_the_next_valence_band_of_its_spin_eV": 0.05, "distance_to_the_valence_top_of_the_other_spin_eV": 1.13}, "ground_state": {"method": "r²SCAN+rVV10", "program": "dft", "energy_above_hull_meV_per_atom": 56, "magnetic_order": "ferromagnetic", "kind_of_order_is_decided_in_this_method": false}, "notes_on_the_results": {"notes": ["The conduction band comes within 0.02 eV of its bottom at the zone-boundary point k = (0, 1, 0) too.", "Electrons, whose edge lies at Γ: 3.70 mₑ along [101], 330 at 17° from [10−1] and over 380 along b, with a harmonic mean of 10.9. Within the layers the mass runs from 3.70 mₑ along [101] to 330 at 17° from [10−1], with a harmonic mean of 7.32, or 6.89 with the heavier counted as 50. Their band comes within 0.02 eV of that edge at the zone-boundary point k = (0, 1, 0), where the gap counts as direct. Their density-of-states mass, that of one band with both spins which would hold as many carriers as all their valleys do, is 11.2 mₑ. At the edge's own wavevector, the next band of its spin lies 0.17 eV higher. Among the states within 0.1 eV of the edge, that vertical distance falls to zero. The other spin's edge lies about 0.64 eV higher.", "Holes, whose edge lies at the zone-boundary point k = (0, 1, 0): 2.54 mₑ at 13° from the normal to the ab plane, 4.14 at 13° from a and 190 along b, with a harmonic mean of 4.69. Within the layers the mass runs from 2.54 mₑ at 13° from the normal to the ab plane to 4.14 at 13° from a, with a harmonic mean of 3.15. Their density-of-states mass, that of one band with both spins which would hold as many carriers as all their valleys do, is 3.80 mₑ. At the edge's own wavevector, the next band of its spin lies 0.22 eV lower. Among the states within 0.1 eV of the edge, that vertical distance falls to about 0.05 eV. The other spin's edge lies about 1.13 eV lower.", "The gap of these bands, 1.44 eV, is well under HSE06's, 3.10, so their edges may be other states than the real ones, or have other shapes.", "The remaining notes are on the crystal's structure and ground state.", "The magnetic order is undecided, since the lowest states are too close to rank with confidence."], "on_the_method": {"known_error": "We have no test on magnets or on bands as narrow as its electrons' and holes', whose masses depend strongly on the functional, and whose real carriers often hop as small polarons."}}, "run_times": {"this_property": ["r²SCAN+rVV10 single point with band energies, 6 runs (14 atoms, 192 k-points, spin-polarised): from 2.9 min to 6.4 min (both of those: bands at 320 k-points) on 16 vCPUs, summing to 29 min.", "BoltzTraP2, band interpolation and Boltzmann transport (14 atoms, 13 bands, 402 irreducible k-points): 6 s on 4 vCPUs (AMD EPYC).", "Together these used 7.6 vCPU-hours."]}}